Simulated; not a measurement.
{"subject": "Diffusion of one Cu adatom on Ta(110) with Cr in a quarter of its top layer", "series": ["Adatoms on Ta(110) with Cr in a quarter of its top layer, in which the adatom changes", "Cu adatoms on Ta(110), with a solute in a quarter of its top layer, in which the solute changes"], "substrate": "The cell has Cr₄Ta₆₀ and one adatom, in 11.37 × 11.37 Å at 109°, and is 22.4 Å high. It was cut from the bcc crystal (a = 3.281 Å in PBEsol), with close-packed rows along x, and its lowest 32 atoms are held. The added element's arrangement is a chosen model, p(2×2), and wasn't compared with others, such as mixed, clustered or misfitted ones. The clean slab was relaxed in each semilocal method, also from one random shake, which found nothing lower by over 0.02 eV. No other reconstruction was tried, whatever the real face does.", "method": {"PBEsol": "Plane-wave PAW in the DFT code, with a cutoff of 420 eV (the middle of a smooth one), 3 × 3 k-points centred on Γ, Gaussian smearing of 0.15 eV extrapolated to zero, and a dipole correction. Sites and saddles were run without spin, unless a test of each found a lower magnetic state. Each site and saddle is converged to 0.03 eV/Å on DFT's own forces, and each saddle's DFT curvature along its path is negative or nearly zero, unless a doubt says otherwise. Forces had an SCF tolerance of 1e-6 eV an atom, which is looser than the default. Each energy had the default, and the program's search for lower electronic states. In a magnetic slab that search keeps the order of the slab's moments.", "r²SCAN+rVV10": "Converged in the same way at its own lattice constant (+0.4%), with a cutoff of 510 eV. PBEsol's points didn't give its barriers, so it had a search of its own, from those paths.", "RPBE": "Converged in the same way at its own lattice constant (+1.8%), with a cutoff of 420 eV. Its points began at PBEsol's, and it had no search of its own for other sites or paths.", "search": "The learned potential PET-OMat-S v1.0.0 and then PET-OMAD-S v1.0.0, corrected to this case's 52 PBEsol points, proposed the structures. From 13 unlike places it found 3 sites and traced 7 paths between sites, and 4 exchanges with one surface atom, of which DFT followed the lowest if it came within about 0.6 eV of the hops. Every energy here is DFT's, but which sites a saddle joins, and the stability of each point in other directions, rest on that corrected potential.", "left_out": "The energies have no zero-point or thermal part, and no spin–orbit coupling. The cell is neutral, and the surface has no defects but those named."}, "known_errors": ["No measurement on a strained, capped, alloyed or partly covered metal was compared. Against 87 measured barriers on flat faces, mostly of metals, r²SCAN+rVV10's median error is 26% (0.08 eV), more often too high than too low, which misses our mark of 20%. Between cases that share an adatom or a substrate and differ by over 0.1 eV, it has the right order in 169 of 186 pairs, with a mean error of 47% of the mean difference. The measurements have errors too, and those of different laboratories sometimes differ severalfold. On the 67 that all three have, the median errors are 25% in r²SCAN+rVV10, 26% in PBEsol and 19% in RPBE.", "Against 26 measured adsorption energies of metal atoms, nearly all on metals, r²SCAN+rVV10's median error is 26% (0.53 eV; always guessing the measured median gives 15%), and it binds too strongly in 21. That misses our mark of 10%.", "A harder search from other starts, begun on another potential, was made for 24 random cases of this sort. It changed none of 31 barriers by over 0.03 eV, and 2 more had a value in only one of the searches. Rearranged structures are only met by chance, and it met one over 0.1 eV below the usual search's lowest in 1 of those cases. In one its lowest site was 1.6 eV (20%) higher.", "In 15 random cases on flat metals, two more layers with a finer k-mesh and more vacuum changed barriers by a mean of 0.01 eV (2% of their mean size) and at most 0.03 eV, and adsorption energies by a mean of 0.04 eV (1% or less of their mean size) and at most 0.14 eV. In 1 case the larger cell gave no barrier. In one more the two cells' lowest sites were unlike structures, 2.8 eV apart.", "In 11 random cases on flat metals, a wider cell changed barriers by a mean of 0.01 eV (3% of their mean size) and at most 0.07 eV, and adsorption energies by a mean of 0.04 eV (1% of their mean size) and at most 0.11 eV. In one more the two cells' lowest sites were unlike structures, 1.1 eV apart."], "meanings": "An adsorption energy is from the clean slab and the free atom, and is negative where the atom binds. A barrier for hopping is the highest saddle on the lowest route that was found from the adatom's lowest site to a copy of it, less that site's energy. A structure counts as rearranged, and not as a site, if an atom of the slab has left its place, or if the adatom lies over 2 Å below where it would touch the slab from above (by covalent radii). In an exchange the adatom takes a surface atom's place, and that atom becomes the adatom. Its barrier also counts from the lowest site.", "doubts": ["Some of these results are doubtful; see the notes after them."], "energies_eV": {"barrier for hopping, in the easiest direction": {"PBEsol": 0.619, "r²SCAN+rVV10": 0.492, "RPBE": 0.498}, "barrier for exchange with a surface atom": {"PBEsol": 1.128, "RPBE": 1.465}, "adsorption energy": {"PBEsol": -4.092, "r²SCAN+rVV10": -4.012, "RPBE": -3.309}, "energy after an exchange, from the adatom's lowest site": {"PBEsol": 1.026}}, "agreement_between_methods": ["The barrier for hopping spans 0.127 eV among these 3 methods, or 24% of their mean size.", "The adsorption energy spans 0.783 eV among these 3 methods, or 21% of their mean size.", "Of the easiest hop and exchange, the easiest hop is lower in PBEsol and RPBE.", "They agree on the sign of each energy that more than one of them gives."], "rates_per_second": {"about": "At 25, 100, 250 and 400 °C, for crossing one copy of that saddle from the site that its barrier counts from, by transition-state theory with no tunnelling or recrossing. Every method takes PBEsol's prefactors, which treat the adatom alone, on a held slab, as a quantum harmonic oscillator. The prefactors haven't been checked against measurements, and an error of 0.1 eV in a barrier changes a rate 49-fold at 25 °C and 5.6-fold at 400 °C.", "hopping, in the easiest direction": {"prefactor": "2.0e12, 2.0e12, 2.0e12, 2.0e12 (from vibrations of 2.1, 3.4 and 5.2 THz at the site, and 3.3 and 5.5 THz across the saddle)", "PBEsol": "6.8e1, 8.6e3, 2.2e6, 4.6e7", "r²SCAN+rVV10": "9.6e3, 4.5e5, 3.6e7, 4.1e8", "RPBE": "7.6e3, 3.7e5, 3.2e7, 3.7e8", "fastest_over_slowest": "1.4e2, 52, 17, 8.9"}, "exchange with a surface atom": {"prefactor": "2.0e12, 2.0e12, 2.0e12, 2.0e12 (assumed to be that for hopping in the easiest direction, so these rates may be tenfold off or more)", "PBEsol": "1.7e-7, 1.2e-3, 2.7e1, 7.1e3", "RPBE": "3.4e-13, 3.2e-8, 1.5e-2, 2.1e1", "fastest_over_slowest": "5.0e5, 3.6e4, 1.8e3, 3.3e2"}}, "routes_in_PBEsol": {"barrier for hopping, in the easiest direction": "Routes of this height span the whole plane. On the corrected potential one of them has 2 moves, of 1.9 and 3.8 Å, and advances by (-1.9, 5.3) Å.", "barrier for exchange with a surface atom": "On the corrected potential the Cr atom that is pushed out ends 2.8 Å from where the adatom was."}, "sites_and_saddles_in_PBEsol": {"lowest site": {"place": "0.3 Å from a long bridge (the lattice's own site)", "nearest_neighbours_A": "1 Cr at 2.38, 1 Ta at 2.61, 1 Ta at 2.79, 1 Ta at 2.83", "height_over_the_clean_slab's_outermost_atom_A": 1.67, "most_displaced_atom_of_the_slab": "Ta, by 0.14 Å", "adatom's_Bader_charge_e": -0.42, "adatom's_Hirshfeld_moment_muB": 0.0, "change_in_the_work_function_eV": -0.11, "atoms_around_the_adatom_A": "Cu 0.00 0.00 0.00; Cr -0.91 -1.05 -1.94; Ta 1.11 1.69 -1.64; Ta 2.01 -0.99 -1.65; Ta -1.71 1.55 -1.64; Ta 0.10 0.29 -3.84; Ta 0.13 -3.72 -1.67; Ta -3.60 -1.02 -1.67"}, "saddle of the hop": {"energy_over_the_lowest_site_eV": 0.619, "place": "a short bridge", "nearest_neighbours_A": "1 Ta at 2.49, 1 Ta at 2.53", "height_over_the_clean_slab's_outermost_atom_A": 2.01, "most_displaced_atom_of_the_slab": "Cr, by 0.12 Å", "adatom's_Bader_charge_e": -0.36, "adatom's_Hirshfeld_moment_muB": 0.0, "change_in_the_work_function_eV": -0.18, "adatom's_rough_share_of_the_motion_along_the_path": 0.96, "atoms_around_the_adatom_A": "Cu 0.00 0.00 0.00; Ta -0.37 1.39 -2.03; Ta 0.66 -1.37 -2.02; Ta 2.47 1.25 -1.95; Cr -2.35 -1.26 -2.23; Ta -3.19 1.28 -1.99"}, "saddle of the exchange": {"energy_over_the_lowest_site_eV": 1.128, "nearest_neighbours_A": "1 Cr at 2.24, 1 Ta at 2.48, 1 Ta at 2.54, 1 Ta at 2.59, 1 Ta at 2.91", "height_over_the_clean_slab's_outermost_atom_A": 0.17, "most_displaced_atom_of_the_slab": "Cr, by 1.37 Å, with its neighbours 1 Cu at 2.24, 1 Ta at 2.36, 1 Ta at 2.42, 1 Ta at 2.49, 1 Ta at 2.71 Å", "adatom's_Bader_charge_e": -0.77, "adatom's_Hirshfeld_moment_muB": -0.02, "cell's_moment_muB": 1.07, "change_in_the_work_function_eV": 0.07, "adatom's_rough_share_of_the_motion_along_the_path": 0.3, "atoms_around_the_adatom_A": "Cu 0.00 0.00 0.00; Cr 0.69 2.12 0.12; Ta 1.25 -2.14 -0.09; Ta -0.78 -0.40 -2.39; Ta -1.80 -1.85 -0.15; Ta -2.77 0.90 -0.15; Ta 2.06 -0.37 -2.26; Ta 3.19 1.09 -0.13; Ta 1.18 2.38 -2.32; Ta -1.67 2.31 -2.28; Ta 0.18 -3.07 -2.40; Ta -0.77 4.04 -0.11"}, "end of the exchange": {"energy_over_the_lowest_site_eV": 1.026, "nearest_neighbours_A": "1 Cr at 2.27, 1 Ta at 2.45, 3 Ta at 2.72", "height_over_the_clean_slab's_outermost_atom_A": -0.08, "most_displaced_atom_of_the_slab": "Cr, by 1.75 Å, with its neighbours 1 Ta at 2.25, 1 Cu at 2.27, 2 Ta at 2.53, 1 Ta at 2.63 Å", "place": "in the place of the atom that it pushed out", "adatom's_Bader_charge_e": -0.74, "adatom's_Hirshfeld_moment_muB": 0.0, "cell's_moment_muB": 1.59, "change_in_the_work_function_eV": 0.0, "atoms_around_the_adatom_A": "Cu 0.00 0.00 0.00; Cr 1.25 1.76 0.70; Ta -0.61 -0.86 -2.22; Ta -1.57 -2.22 0.06; Ta -2.68 0.48 0.10; Ta 1.35 -2.37 0.10; Ta 1.35 1.91 -1.93; Ta -1.49 1.87 -2.03; Ta 2.26 -0.78 -2.03; Ta -0.48 3.53 0.14; Ta 3.49 0.72 0.14; Ta -3.41 -0.82 -2.16; Ta 0.36 -3.49 -2.16"}, "other site 1": {"energy_over_the_lowest_site_eV": 0.121, "place": "0.2 Å from a threefold site", "nearest_neighbours_A": "1 Cr at 2.41, 2 Ta at 2.61", "height_over_the_clean_slab's_outermost_atom_A": 1.67, "most_displaced_atom_of_the_slab": "Cr, by 0.17 Å", "adatom's_Bader_charge_e": -0.43, "adatom's_Hirshfeld_moment_muB": 0.0, "change_in_the_work_function_eV": -0.11, "atoms_around_the_adatom_A": "Cu 0.00 0.00 0.00; Cr 1.20 -0.85 -1.90; Ta 0.09 2.01 -1.67; Ta -1.86 -0.76 -1.66; Ta -2.74 1.94 -1.64; Ta 2.94 1.92 -1.66; Ta -0.83 -3.41 -1.66; Ta -0.85 0.60 -3.86"}}, "in_the_other_searches": {"r²SCAN+rVV10": {"lowest site": {"place": "0.3 Å from a long bridge (the lattice's own site)", "nearest_neighbours_A": "1 Ta at 2.56, 1 Ta at 2.57, 1 Ta at 2.74", "size_of_the_adatom's_moment_muB": 0.05}, "saddle of the easiest hop": {"place": "a short bridge", "nearest_neighbours_A": "1 Ta at 2.50, 1 Ta at 2.53", "size_of_the_adatom's_moment_muB": 0.01}}}, "clean_surface": {"work_function_eV": {"PBEsol": 4.66, "r²SCAN+rVV10": 4.66, "RPBE": 4.42}, "top_layer's_d_band_centre_from_the_Fermi_level_eV": {"PBEsol": {"Cr": 0.36, "Ta": 1.11}}, "largest_Hirshfeld_moment_of_an_atom_muB": {"PBEsol": 0.61, "r²SCAN+rVV10": 3.24, "RPBE": 2.44}}, "free_atom": {"moment_muB": {"PBEsol": 1.0, "r²SCAN+rVV10": 1.0, "RPBE": 1.0}}, "notes_on_the_results": {"doubts": ["The search in PBEsol ended with a site or path that DFT hadn't converged and that might change a barrier."]}, "run_times": ["r²SCAN+rVV10 relaxation of a bulk metal in the DFT code (1 atoms): 12 s on 8 vCPUs (AMD EPYC).", "r²SCAN+rVV10 relaxation of a clean slab (64 atoms): 1,547 s on 16 vCPUs (AMD EPYC).", "PBEsol relaxation of a bulk metal in the DFT code (1 atoms): 8 s on 8 vCPUs (AMD EPYC).", "PBEsol relaxation of a clean slab, 2 runs (64 atoms): 512 to 2,498 s each on 16 vCPUs (AMD EPYC, Intel Xeon).", "search for sites and paths on the learned potential PET-OMat-S v1.0.0 (65 atoms): 247 s on 8 vCPUs (AMD EPYC).", "PBEsol single points that steer the search in the DFT code, 4 runs (65 atoms): 145 to 413 s each on 16 vCPUs (AMD EPYC, AMD EPYC 9755, Intel Xeon).", "search for sites and paths on the learned potential PET-OMAD-S v1.0.0, corrected to the DFT points so far, 9 runs (65 atoms): 75 to 429 s each on 8 vCPUs (AMD EPYC, Intel Xeon).", "PBEsol points that settle a minimum, and its search for lower states, in the DFT code, 4 runs (65 atoms): 2,191 to 3,425 s each on 16 vCPUs (AMD EPYC 9755, Intel Xeon).", "PBEsol points that settle a saddle, and its search for lower states, in the DFT code, 5 runs (65 atoms): 1,361 to 10,976 s each on 16 vCPUs (AMD EPYC, Intel Xeon).", "PBEsol single point of a clean slab, with the search for lower states, in the DFT code (64 atoms): 2,386 s on 16 vCPUs (AMD EPYC).", "PBEsol states of a free atom in the DFT code (1 atoms): 11 s on 8 vCPUs (AMD EPYC).", "PBEsol single points for the adatom's vibrations in the DFT code, 2 runs (65 atoms): 293 to 379 s each on 16 vCPUs (AMD EPYC, Intel Xeon).", "r²SCAN+rVV10 single point of a clean slab, with the search for lower states, in the DFT code (64 atoms): 1,610 s on 16 vCPUs (AMD EPYC).", "r²SCAN+rVV10 states of a free atom in the DFT code (1 atoms): 30 s on 8 vCPUs (AMD EPYC).", "r²SCAN+rVV10 points that settle a minimum, and its search for lower states, in the DFT code (65 atoms): 4,173 s on 16 vCPUs (Intel Xeon).", "r²SCAN+rVV10 points that settle a saddle, and its search for lower states, in the DFT code (65 atoms): 2,624 s on 16 vCPUs (Intel Xeon).", "r²SCAN+rVV10 points that settle a saddle, and its search for lower states, in the DFT code, 2 runs (65 atoms): 233 to 237 s each on one H100.", "r²SCAN+rVV10 points that settle a minimum, and its search for lower states, in the DFT code (65 atoms): 304 s on one H100.", "r²SCAN+rVV10 single points that steer the search in the DFT code, 2 runs (65 atoms): 39 s each on one H100.", "RPBE relaxation of a bulk metal in the DFT code (1 atoms): 9 s on 8 vCPUs (AMD EPYC).", "RPBE relaxation of a clean slab, 2 runs (64 atoms): 174 to 3,041 s each on 16 vCPUs (AMD EPYC, Intel Xeon 6975P-C).", "RPBE single point of a clean slab, with the search for lower states, in the DFT code (64 atoms): 2,394 s on 16 vCPUs (Intel Xeon 6975P-C).", "RPBE states of a free atom in the DFT code (1 atoms): 11 s on 8 vCPUs (AMD EPYC).", "RPBE points that settle a minimum, and its search for lower states, in the DFT code, 2 runs (65 atoms): 5,247 to 6,053 s each on 16 vCPUs (AMD EPYC).", "RPBE points that settle a saddle, and its search for lower states, in the DFT code, 2 runs (65 atoms): 2,347 to 4,797 s each on 16 vCPUs (AMD EPYC, Intel Xeon).", "PBEsol points that settle a minimum, and its search for lower states, in the DFT code (65 atoms): 63 s on one H100.", "RPBE points that settle a minimum, and its search for lower states, in the DFT code (65 atoms): 249 s on one H100."]}